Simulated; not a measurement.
{"material": "amorphous HoYO₃ on 4H-SiC", "family": "amorphous insulators on GaN and silicon carbide", "design": {"channel": "4H-SiC", "host": "Ho", "guest": "Y", "share": 0.5, "nitrogen": 0}, "what": "one periodic stack of amorphous HoYO₃ and 4H-SiC(0001), with two interfaces", "formula": "Ho18Y18C120H24O66Si120", "method": "Quenched from the melt with the learned potential PET-MAD, and partly relaxed in r²SCAN (our DFT code) with the channel's inner planes held. The barriers use this stack's line-up, HSE06 edges for the channel, and dielectric-dependent PBE0 edges for the vibrating glass. The channel is two mirrored halves, whose backs are capped with hydrogen and face each other across a gap.", "check_against_measurements": {"summary": "Barriers for holes were compared with 18 photoemission values from three groups, mostly of simple oxides on GaN. A change of insulator within one group's values was 0.63 eV off, against 1.03 eV for predicting no change, but among the metal oxides alone it was hardly better than predicting no change. Barriers for electrons failed the same check (1.6 eV off, no better than no change), and oxynitrides, the interface's own dipole and the other properties are unchecked.", "properties": {"barrier for holes": {"bar": "missed, with an error in a change of 0.63 eV, where 0.5 was allowed and predicting no change gives 1.03", "least_change_taken_as_resolved": "0.65 eV"}}, "failed": {"barrier for electrons": "an error in a change of 1.63 eV, against a bar of 0.50 and 1.60 for predicting no change"}}, "known_limit": "Against 12 measured cases on GaN and SiC, ten of this method's conduction edges were within about 0.8 eV, as often high as low. MgO's was about 3 eV too low, and that of an oxide of Al and Ti 1.5 eV too high. So a change in the barrier for electrons between insulators was no better than predicting none. Where our DFT code holds a lanthanide's 4f shell in the core, it uses pslibrary's PAW files with an added f projector. That projector was set by agreement with VASP, so a repeat in VASP isn't wholly independent.", "caveats": ["The learned potential treated Ho as Y. DFT has Ho with its 4f shell in the core, so the edges leave out any 4f levels.", "By our own rule, a cell is partly crystallised if its cations' strongest Bragg peak is over half a perfect crystal's. Glassy ones have 0.15 to 0.4 of it, and some lie between.", "The hybrid's gaps of these glasses can miss those of real films by about 2 eV either way. Silica's is 9.9 eV against a measured 8.9 (Afanas'ev and Stesmans, 2000), and MgO's barriers on GaN are 2.3 eV for holes and 0.1 for electrons, against a measured 1.2 and 2.8 (Supardan and colleagues, 2019)."], "caution": "Some of these results are doubtful; see the notes after them.", "quench_ps": 13.8, "partly_crystallised": false, "strongest_bragg_peak_of_the_cations": 0.341, "barriers_ev": {"electrons": 0.31, "holes": 2.214}, "r2scan_gap_at_one_k_point_ev": 1.279, "largest_force_left_ev_angstrom": 0.1, "structure_from_learned_potential": {"lattice_angstrom": [[9.228, 5.328, 0.0], [-9.228, 5.328, 0.0], [0.0, 0.0, 45.353]], "sites_fractional": [["Si", 0.9975, 0.5025, 0.6051], ["Si", 0.1631, 0.8351, 0.6044], ["Si", 0.9984, 0.9993, 0.6054], ["Si", 0.1643, 0.3341, 0.6047], ["Si", 0.3325, 0.6746, 0.605], ["Si", 0.3326, 0.169, 0.6012], ["Si", 0.4986, 0.5012, 0.6048], ["Si", 0.6649, 0.8361, 0.6065], ["Si", 0.5034, 0.009, 0.6043], ["Si", 0.6648, 0.3371, 0.6036], ["Si", 0.8295, 0.6697, 0.6049], ["Si", 0.8321, 0.1737, 0.6053], ["C", 0.1648, 0.6693, 0.5905], ["C", 0.3318, 0.0015, 0.5901], ["C", 0.164, 0.1678, 0.5906], ["C", 0.3314, 0.5035, 0.5916], ["C", 0.5001, 0.8381, 0.591], ["C", 0.4978, 0.336, 0.5895], ["C", 0.6633, 0.6687, 0.5906], ["C", 0.8327, 0.0036, 0.5919], ["C", 0.6677, 0.1718, 0.5896], ["C", 0.8327, 0.5041, 0.5904], ["C", 0.9979, 0.835, 0.5903], ["C", 0.0004, 0.3366, 0.5905], ["Si", 0.1661, 0.6668, 0.549], ["Si", 0.3331, 0.0001, 0.5486], ["Si", 0.1659, 0.1666, 0.5486], ["Si", 0.3329, 0.501, 0.5494], ["Si", 0.5003, 0.834, 0.5493], ["Si", 0.4997, 0.3338, 0.5483], ["Si", 0.666, 0.6672, 0.5493], ["Si", 0.8329, 0.0003, 0.5497], ["Si", 0.6673, 0.1674, 0.5487], ["Si", 0.8336, 0.501, 0.5491], ["Si", 0.9992, 0.8333, 0.549], ["Si", 1.0, 0.3339, 0.5491], ["C", 0.1667, 0.5, 0.535], ["C", 0.3333, 0.8333, 0.535], ["C", 0.1667, 1.0, 0.535], ["C", 0.3333, 0.3333, 0.535], ["C", 0.5, 0.6667, 0.535], ["C", 0.5, 0.1667, 0.535], ["C", 0.6667, 0.5, 0.535], ["C", 0.8333, 0.8333, 0.535], ["C", 0.6667, 1.0, 0.535], ["C", 0.8333, 0.3333, 0.535], ["C", 0.0, 0.6667, 0.535], ["C", 0.0, 0.1667, 0.535], ["Si", 0.1667, 0.5, 0.4932], ["Si", 0.3333, 0.8333, 0.4932], ["Si", 0.1667, 1.0, 0.4932], ["Si", 0.3333, 0.3333, 0.4932], ["Si", 0.5, 0.6667, 0.4932], ["Si", 0.5, 0.1667, 0.4932], ["Si", 0.6667, 0.5, 0.4932], ["Si", 0.8333, 0.8333, 0.4932], ["Si", 0.6667, 1.0, 0.4932], ["Si", 0.8333, 0.3333, 0.4932], ["Si", 0.0, 0.6667, 0.4932], ["Si", 0.0, 0.1667, 0.4932], ["C", 0.1667, 0.6667, 0.4793], ["C", 0.3333, 0.0, 0.4793], ["C", 0.1667, 0.1667, 0.4793], ["C", 0.3333, 0.5, 0.4793], ["C", 0.5, 0.8333, 0.4793], ["C", 0.5, 0.3333, 0.4793], ["C", 0.6667, 0.6667, 0.4793], ["C", 0.8333, 0.0, 0.4793], ["C", 0.6667, 0.1667, 0.4793], ["C", 0.8333, 0.5, 0.4793], ["C", 0.0, 0.8333, 0.4793], ["C", 0.0, 0.3333, 0.4793], ["Si", 0.1667, 0.6667, 0.4377], ["Si", 0.3333, 0.0, 0.4377], ["Si", 0.1667, 0.1667, 0.4377], ["Si", 0.3333, 0.5, 0.4377], ["Si", 0.5, 0.8333, 0.4377], ["Si", 0.5, 0.3333, 0.4377], ["Si", 0.6667, 0.6667, 0.4377], ["Si", 0.8333, 0.0, 0.4377], ["Si", 0.6667, 0.1667, 0.4377], ["Si", 0.8333, 0.5, 0.4377], ["Si", 0.0, 0.8333, 0.4377], ["Si", 0.0, 0.3333, 0.4377], ["C", 1.0, 0.5, 0.4239], ["C", 0.1667, 0.8333, 0.4239], ["C", 0.0, 0.0, 0.4239], ["C", 0.1667, 0.3333, 0.4239], ["C", 0.3333, 0.6667, 0.4239], ["C", 0.3333, 0.1667, 0.4239], ["C", 0.5, 0.5, 0.4239], ["C", 0.6667, 0.8333, 0.4239], ["C", 0.5, 1.0, 0.4239], ["C", 0.6667, 0.3333, 0.4239], ["C", 0.8333, 0.6667, 0.4239], ["C", 0.8333, 0.1667, 0.4239], ["Si", 1.0, 0.5, 0.3822], ["Si", 0.1667, 0.8333, 0.3822], ["Si", 0.0, 0.0, 0.3822], ["Si", 0.1667, 0.3333, 0.3822], ["Si", 0.3333, 0.6667, 0.3822], ["Si", 0.3333, 0.1667, 0.3822], ["Si", 0.5, 0.5, 0.3822], ["Si", 0.6667, 0.8333, 0.3822], ["Si", 0.5, 1.0, 0.3822], ["Si", 0.6667, 0.3333, 0.3822], ["Si", 0.8333, 0.6667, 0.3822], ["Si", 0.8333, 0.1667, 0.3822], ["C", 0.1667, 0.6667, 0.3683], ["C", 0.3333, 0.0, 0.3683], ["C", 0.1667, 0.1667, 0.3683], ["C", 0.3333, 0.5, 0.3683], ["C", 0.5, 0.8333, 0.3683], ["C", 0.5, 0.3333, 0.3683], ["C", 0.6667, 0.6667, 0.3683], ["C", 0.8333, 0.0, 0.3683], ["C", 0.6667, 0.1667, 0.3683], ["C", 0.8333, 0.5, 0.3683], ["C", 0.0, 0.8333, 0.3683], ["C", 0.0, 0.3333, 0.3683], ["H", 0.1667, 0.6667, 0.3447], ["H", 0.3333, 0.0, 0.3447], ["H", 0.1667, 0.1667, 0.3447], ["H", 0.3333, 0.5, 0.3447], ["H", 0.5, 0.8333, 0.3447], ["H", 0.5, 0.3333, 0.3447], ["H", 0.6667, 0.6667, 0.3447], ["H", 0.8333, 0.0, 0.3447], ["H", 0.6667, 0.1667, 0.3447], ["H", 0.8333, 0.5, 0.3447], ["H", 0.0, 0.8333, 0.3447], ["H", 0.0, 0.3333, 0.3447], ["Si", 0.0026, 0.4979, 0.0008], ["Si", 0.1695, 0.83, 0.0001], ["Si", 0.0079, 0.9972, 0.0013], ["Si", 0.1674, 0.3289, 0.9995], ["Si", 0.3335, 0.663, 0.9985], ["Si", 0.337, 0.1643, 0.9981], ["Si", 0.5055, 0.5011, 0.999], ["Si", 0.6666, 0.8302, 0.9993], ["Si", 0.5045, 0.0005, 0.9997], ["Si", 0.6742, 0.3353, 0.9985], ["Si", 0.839, 0.6704, 0.9997], ["Si", 0.8376, 0.1636, 0.9994], ["C", 0.1702, 0.6646, 0.0138], ["C", 0.3364, 0.999, 0.0133], ["C", 0.1723, 0.166, 0.0138], ["C", 0.336, 0.4986, 0.0128], ["C", 0.5001, 0.8308, 0.013], ["C", 0.5042, 0.3324, 0.0121], ["C", 0.6695, 0.6667, 0.0136], ["C", 0.8364, 0.9967, 0.0131], ["C", 0.6718, 0.1675, 0.0131], ["C", 0.8363, 0.501, 0.0135], ["C", 0.0051, 0.8315, 0.0148], ["C", 0.0015, 0.3302, 0.0139], ["Si", 0.1676, 0.6665, 0.0555], ["Si", 0.3337, 0.0001, 0.0552], ["Si", 0.1682, 0.1668, 0.0554], ["Si", 0.3339, 0.5001, 0.0549], ["Si", 0.4996, 0.8325, 0.0551], ["Si", 0.5006, 0.3331, 0.0547], ["Si", 0.667, 0.6667, 0.0553], ["Si", 0.8336, 0.9994, 0.0552], ["Si", 0.6677, 0.1672, 0.0551], ["Si", 0.8334, 0.5, 0.0553], ["Si", 0.0008, 0.8328, 0.0559], ["Si", 0.0, 0.3325, 0.0555], ["C", 0.1667, 0.5, 0.0693], ["C", 0.3333, 0.8333, 0.0693], ["C", 0.1667, 1.0, 0.0693], ["C", 0.3333, 0.3333, 0.0693], ["C", 0.5, 0.6667, 0.0693], ["C", 0.5, 0.1667, 0.0693], ["C", 0.6667, 0.5, 0.0693], ["C", 0.8333, 0.8333, 0.0693], ["C", 0.6667, 1.0, 0.0693], ["C", 0.8333, 0.3333, 0.0693], ["C", 0.0, 0.6667, 0.0693], ["C", 0.0, 0.1667, 0.0693], ["Si", 0.1667, 0.5, 0.111], ["Si", 0.3333, 0.8333, 0.111], ["Si", 0.1667, 1.0, 0.111], ["Si", 0.3333, 0.3333, 0.111], ["Si", 0.5, 0.6667, 0.111], ["Si", 0.5, 0.1667, 0.111], ["Si", 0.6667, 0.5, 0.111], ["Si", 0.8333, 0.8333, 0.111], ["Si", 0.6667, 1.0, 0.111], ["Si", 0.8333, 0.3333, 0.111], ["Si", 0.0, 0.6667, 0.111], ["Si", 0.0, 0.1667, 0.111], ["C", 0.1667, 0.6667, 0.1249], ["C", 0.3333, 0.0, 0.1249], ["C", 0.1667, 0.1667, 0.1249], ["C", 0.3333, 0.5, 0.1249], ["C", 0.5, 0.8333, 0.1249], ["C", 0.5, 0.3333, 0.1249], ["C", 0.6667, 0.6667, 0.1249], ["C", 0.8333, 0.0, 0.1249], ["C", 0.6667, 0.1667, 0.1249], ["C", 0.8333, 0.5, 0.1249], ["C", 0.0, 0.8333, 0.1249], ["C", 0.0, 0.3333, 0.1249], ["Si", 0.1667, 0.6667, 0.1666], ["Si", 0.3333, 0.0, 0.1666], ["Si", 0.1667, 0.1667, 0.1666], ["Si", 0.3333, 0.5, 0.1666], ["Si", 0.5, 0.8333, 0.1666], ["Si", 0.5, 0.3333, 0.1666], ["Si", 0.6667, 0.6667, 0.1666], ["Si", 0.8333, 0.0, 0.1666], ["Si", 0.6667, 0.1667, 0.1666], ["Si", 0.8333, 0.5, 0.1666], ["Si", 0.0, 0.8333, 0.1666], ["Si", 0.0, 0.3333, 0.1666], ["C", 1.0, 0.5, 0.1803], ["C", 0.1667, 0.8333, 0.1803], ["C", 0.0, 0.0, 0.1803], ["C", 0.1667, 0.3333, 0.1803], ["C", 0.3333, 0.6667, 0.1803], ["C", 0.3333, 0.1667, 0.1803], ["C", 0.5, 0.5, 0.1803], ["C", 0.6667, 0.8333, 0.1803], ["C", 0.5, 1.0, 0.1803], ["C", 0.6667, 0.3333, 0.1803], ["C", 0.8333, 0.6667, 0.1803], ["C", 0.8333, 0.1667, 0.1803], ["Si", 1.0, 0.5, 0.2221], ["Si", 0.1667, 0.8333, 0.2221], ["Si", 0.0, 0.0, 0.2221], ["Si", 0.1667, 0.3333, 0.2221], ["Si", 0.3333, 0.6667, 0.2221], ["Si", 0.3333, 0.1667, 0.2221], ["Si", 0.5, 0.5, 0.2221], ["Si", 0.6667, 0.8333, 0.2221], ["Si", 0.5, 1.0, 0.2221], ["Si", 0.6667, 0.3333, 0.2221], ["Si", 0.8333, 0.6667, 0.2221], ["Si", 0.8333, 0.1667, 0.2221], ["C", 0.1667, 0.6667, 0.236], ["C", 0.3333, 0.0, 0.236], ["C", 0.1667, 0.1667, 0.236], ["C", 0.3333, 0.5, 0.236], ["C", 0.5, 0.8333, 0.236], ["C", 0.5, 0.3333, 0.236], ["C", 0.6667, 0.6667, 0.236], ["C", 0.8333, 0.0, 0.236], ["C", 0.6667, 0.1667, 0.236], ["C", 0.8333, 0.5, 0.236], ["C", 0.0, 0.8333, 0.236], ["C", 0.0, 0.3333, 0.236], ["H", 0.1667, 0.6667, 0.2596], ["H", 0.3333, 0.0, 0.2596], ["H", 0.1667, 0.1667, 0.2596], ["H", 0.3333, 0.5, 0.2596], ["H", 0.5, 0.8333, 0.2596], ["H", 0.5, 0.3333, 0.2596], ["H", 0.6667, 0.6667, 0.2596], ["H", 0.8333, 0.0, 0.2596], ["H", 0.6667, 0.1667, 0.2596], ["H", 0.8333, 0.5, 0.2596], ["H", 0.0, 0.8333, 0.2596], ["H", 0.0, 0.3333, 0.2596], ["Y", 0.7482, 0.632, 0.7429], ["O", 0.4398, 0.8395, 0.7106], ["O", 0.6565, 0.3408, 0.6385], ["O", 0.1634, 0.8386, 0.6402], ["Y", 0.4972, 0.8426, 0.9312], ["O", 0.3044, 0.8813, 0.8014], ["O", 0.3243, 0.6859, 0.6413], ["Y", 0.2086, 0.4676, 0.8637], ["O", 0.7072, 0.2012, 0.9022], ["O", 0.9963, 0.4972, 0.641], ["O", 0.737, 0.1612, 0.816], ["O", 0.8966, 0.5233, 0.9131], ["Y", 0.0439, 0.038, 0.8596], ["O", 0.2734, 0.0804, 0.755], ["Ho", 0.129, 0.6527, 0.9308], ["O", 0.2174, 0.4308, 0.8116], ["Ho", 0.9158, 0.6301, 0.8705], ["O", 0.9063, 0.9451, 0.7004], ["O", 0.0033, 0.2289, 0.8554], ["O", 0.0062, 0.4487, 0.6989], ["Ho", 0.5224, 0.1701, 0.931], ["O", 0.8424, 0.6826, 0.9641], ["O", 0.7343, 0.4286, 0.8493], ["Y", 0.2864, 0.8775, 0.8641], ["O", 0.5379, 0.0345, 0.757], ["O", 0.4601, 0.7089, 0.7882], ["Y", 0.8976, 0.3317, 0.9299], ["O", 0.1639, 0.3225, 0.9639], ["O", 0.8347, 0.1911, 0.6409], ["Ho", 0.5374, 0.9394, 0.8023], ["O", 0.5132, 0.0064, 0.9638], ["Ho", 0.2749, 0.0756, 0.8042], ["O", 0.4494, 0.5021, 0.8509], ["Y", 0.6715, 0.9792, 0.7269], ["O", 0.6356, 0.748, 0.724], ["O", 0.7824, 0.1737, 0.7022], ["Y", 0.7886, 0.3531, 0.6733], ["O", 0.7401, 0.3995, 0.7518], ["Ho", 0.5047, 0.335, 0.8615], ["O", 0.4817, 0.4649, 0.7523], ["Y", 0.0548, 0.0545, 0.7388], ["O", 0.5104, 0.9141, 0.8508], ["Y", 0.9535, 0.1276, 0.6726], ["O", 0.1221, 0.4423, 0.9097], ["Ho", 0.4674, 0.504, 0.8003], ["O", 0.4084, 0.6467, 0.9007], ["O", 0.5086, 0.2766, 0.6979], ["Y", 0.4076, 0.6198, 0.7346], ["O", 0.3285, 0.6572, 0.961], ["O", 0.1637, 0.6348, 0.8501], ["Ho", 0.5007, 0.2625, 0.7439], ["O", 0.6606, 0.8325, 0.9629], ["O", 0.1937, 0.8836, 0.7009], ["Y", 0.2945, 0.8759, 0.7422], ["O", 0.6911, 0.9223, 0.9017], ["O", 0.3823, 0.9547, 0.91], ["O", 0.4885, 0.345, 0.9091], ["O", 0.685, 0.3398, 0.9616], ["Ho", 0.7041, 0.5356, 0.932], ["Ho", 0.7364, 0.0914, 0.864], ["Ho", 0.7392, 0.3792, 0.8036], ["O", 0.9256, 0.1583, 0.7567], ["O", 0.7129, 0.6014, 0.7966], ["O", 0.8259, 0.6806, 0.6404], ["O", 0.1067, 0.7976, 0.8984], ["O", 0.4846, 0.2869, 0.8049], ["O", 0.5038, 0.0226, 0.6395], ["Ho", 0.9857, 0.2356, 0.8056], ["O", 0.5127, 0.5079, 0.9626], ["Ho", 0.9924, 0.8166, 0.6748], ["Ho", 0.1953, 0.6193, 0.7989], ["O", 0.2941, 0.1011, 0.8547], ["O", 0.1617, 0.3234, 0.6413], ["Ho", 0.8805, 0.8266, 0.806], ["O", 0.3385, 0.1531, 0.9616], ["Y", 0.3262, 0.457, 0.9341], ["O", 0.936, 0.8338, 0.7596], ["O", 0.0237, 0.8262, 0.8397], ["Ho", 0.3523, 0.8786, 0.669], ["Ho", 0.1785, 0.4999, 0.6694], ["O", 0.0345, 0.0424, 0.9063], ["O", 0.0684, 0.0752, 0.8058], ["Y", 0.354, 0.3086, 0.6741], ["Y", 0.6061, 0.7341, 0.8706], ["O", 0.0201, 0.9903, 0.9655], ["O", 0.7899, 0.9122, 0.8411], ["O", 0.0072, 0.9999, 0.6413], ["O", 0.2115, 0.6397, 0.7507], ["O", 0.8005, 0.6211, 0.697], ["O", 0.3835, 0.523, 0.6906], ["O", 0.1525, 0.2189, 0.7], ["Y", 0.8549, 0.9838, 0.9374], ["Y", 0.6366, 0.6652, 0.6731], ["O", 0.9674, 0.4326, 0.7903], ["O", 0.1665, 0.8215, 0.9638], ["O", 0.0047, 0.4958, 0.9651], ["O", 0.8428, 0.1562, 0.9628], ["Y", 0.9257, 0.3617, 0.7413], ["Ho", 0.1675, 0.9795, 0.9321], ["O", 0.7405, 0.6583, 0.89], ["O", 0.4954, 0.4906, 0.6406], ["O", 0.661, 0.8304, 0.6422]]}, "structure_after_r2scan": {"lattice_angstrom": [[9.228, 5.328, 0.0], [-9.228, 5.328, 0.0], [0.0, 0.0, 45.353]], "sites_fractional": [["Si", 0.9969, 0.5011, 0.6049], ["Si", 0.1605, 0.8326, 0.6046], ["Si", 0.9977, 0.9974, 0.6057], ["Si", 0.164, 0.3345, 0.605], ["Si", 0.3312, 0.6733, 0.6053], ["Si", 0.3322, 0.1669, 0.5956], ["Si", 0.4969, 0.5013, 0.6054], ["Si", 0.6648, 0.8357, 0.6069], ["Si", 0.5029, 0.008, 0.6048], ["Si", 0.6643, 0.3355, 0.6042], ["Si", 0.8285, 0.6684, 0.6053], ["Si", 0.8315, 0.1722, 0.6052], ["C", 0.164, 0.6683, 0.5907], ["C", 0.3308, 0.9991, 0.5901], ["C", 0.164, 0.1672, 0.5911], ["C", 0.3307, 0.5029, 0.5919], ["C", 0.4995, 0.8375, 0.5916], ["C", 0.4976, 0.3357, 0.5898], ["C", 0.6624, 0.6677, 0.5911], ["C", 0.8328, 0.0029, 0.5922], ["C", 0.6666, 0.1705, 0.59], ["C", 0.8316, 0.5028, 0.5908], ["C", 0.9968, 0.8338, 0.5905], ["C", 0.9997, 0.3352, 0.5906], ["Si", 0.1656, 0.6664, 0.5491], ["Si", 0.3329, 0.9988, 0.5479], ["Si", 0.1653, 0.1666, 0.548], ["Si", 0.3328, 0.5014, 0.5495], ["Si", 0.5005, 0.8339, 0.5496], ["Si", 0.5005, 0.3345, 0.5478], ["Si", 0.6657, 0.6671, 0.5495], ["Si", 0.8326, 0.9997, 0.5498], ["Si", 0.6674, 0.1671, 0.5489], ["Si", 0.8336, 0.5006, 0.5492], ["Si", 0.9986, 0.8325, 0.5491], ["Si", 1.0, 0.334, 0.5491], ["C", 0.1667, 0.5, 0.535], ["C", 0.3333, 0.8333, 0.535], ["C", 0.1667, 1.0, 0.535], ["C", 0.3333, 0.3333, 0.535], ["C", 0.5, 0.6667, 0.535], ["C", 0.5, 0.1667, 0.535], ["C", 0.6667, 0.5, 0.535], ["C", 0.8333, 0.8333, 0.535], ["C", 0.6667, 1.0, 0.535], ["C", 0.8333, 0.3333, 0.535], ["C", 0.0, 0.6667, 0.535], ["C", 0.0, 0.1667, 0.535], ["Si", 0.1667, 0.5, 0.4932], ["Si", 0.3333, 0.8333, 0.4932], ["Si", 0.1667, 1.0, 0.4932], ["Si", 0.3333, 0.3333, 0.4932], ["Si", 0.5, 0.6667, 0.4932], ["Si", 0.5, 0.1667, 0.4932], ["Si", 0.6667, 0.5, 0.4932], ["Si", 0.8333, 0.8333, 0.4932], ["Si", 0.6667, 1.0, 0.4932], ["Si", 0.8333, 0.3333, 0.4932], ["Si", 0.0, 0.6667, 0.4932], ["Si", 0.0, 0.1667, 0.4932], ["C", 0.1667, 0.6667, 0.4793], ["C", 0.3333, 0.0, 0.4793], ["C", 0.1667, 0.1667, 0.4793], ["C", 0.3333, 0.5, 0.4793], ["C", 0.5, 0.8333, 0.4793], ["C", 0.5, 0.3333, 0.4793], ["C", 0.6667, 0.6667, 0.4793], ["C", 0.8333, 0.0, 0.4793], ["C", 0.6667, 0.1667, 0.4793], ["C", 0.8333, 0.5, 0.4793], ["C", 0.0, 0.8333, 0.4793], ["C", 0.0, 0.3333, 0.4793], ["Si", 0.1667, 0.6667, 0.4377], ["Si", 0.3333, 0.0, 0.4377], ["Si", 0.1667, 0.1667, 0.4377], ["Si", 0.3333, 0.5, 0.4377], ["Si", 0.5, 0.8333, 0.4377], ["Si", 0.5, 0.3333, 0.4377], ["Si", 0.6667, 0.6667, 0.4377], ["Si", 0.8333, 0.0, 0.4377], ["Si", 0.6667, 0.1667, 0.4377], ["Si", 0.8333, 0.5, 0.4377], ["Si", 0.0, 0.8333, 0.4377], ["Si", 0.0, 0.3333, 0.4377], ["C", 1.0, 0.5, 0.4239], ["C", 0.1667, 0.8333, 0.4239], ["C", 0.0, 0.0, 0.4239], ["C", 0.1667, 0.3333, 0.4239], ["C", 0.3333, 0.6667, 0.4239], ["C", 0.3333, 0.1667, 0.4239], ["C", 0.5, 0.5, 0.4239], ["C", 0.6667, 0.8333, 0.4239], ["C", 0.5, 1.0, 0.4239], ["C", 0.6667, 0.3333, 0.4239], ["C", 0.8333, 0.6667, 0.4239], ["C", 0.8333, 0.1667, 0.4239], ["Si", 1.0, 0.5, 0.3822], ["Si", 0.1667, 0.8333, 0.3822], ["Si", 0.0, 0.0, 0.3822], ["Si", 0.1667, 0.3333, 0.3822], ["Si", 0.3333, 0.6667, 0.3822], ["Si", 0.3333, 0.1667, 0.3822], ["Si", 0.5, 0.5, 0.3822], ["Si", 0.6667, 0.8333, 0.3822], ["Si", 0.5, 1.0, 0.3822], ["Si", 0.6667, 0.3333, 0.3822], ["Si", 0.8333, 0.6667, 0.3822], ["Si", 0.8333, 0.1667, 0.3822], ["C", 0.1667, 0.6667, 0.3683], ["C", 0.3333, 0.0, 0.3683], ["C", 0.1667, 0.1667, 0.3683], ["C", 0.3333, 0.5, 0.3683], ["C", 0.5, 0.8333, 0.3683], ["C", 0.5, 0.3333, 0.3683], ["C", 0.6667, 0.6667, 0.3683], ["C", 0.8333, 0.0, 0.3683], ["C", 0.6667, 0.1667, 0.3683], ["C", 0.8333, 0.5, 0.3683], ["C", 0.0, 0.8333, 0.3683], ["C", 0.0, 0.3333, 0.3683], ["H", 0.1667, 0.6667, 0.3447], ["H", 0.3333, 0.0, 0.3447], ["H", 0.1667, 0.1667, 0.3447], ["H", 0.3333, 0.5, 0.3447], ["H", 0.5, 0.8333, 0.3447], ["H", 0.5, 0.3333, 0.3447], ["H", 0.6667, 0.6667, 0.3447], ["H", 0.8333, 0.0, 0.3447], ["H", 0.6667, 0.1667, 0.3447], ["H", 0.8333, 0.5, 0.3447], ["H", 0.0, 0.8333, 0.3447], ["H", 0.0, 0.3333, 0.3447], ["Si", 0.0005, 0.4967, 0.001], ["Si", 0.1674, 0.829, 0.0004], ["Si", 0.0064, 0.9964, 0.0014], ["Si", 0.1656, 0.3283, 0.9997], ["Si", 0.332, 0.6627, 0.9988], ["Si", 0.3351, 0.1631, 0.9984], ["Si", 0.5037, 0.4997, 0.9993], ["Si", 0.6646, 0.829, 0.9995], ["Si", 0.5028, 0.9998, 1.0], ["Si", 0.6722, 0.3339, 0.9989], ["Si", 0.8367, 0.6693, 0.9998], ["Si", 0.8361, 0.1624, 0.9995], ["C", 0.1683, 0.6636, 0.0138], ["C", 0.3348, 0.9978, 0.0134], ["C", 0.1707, 0.1654, 0.0138], ["C", 0.3346, 0.4979, 0.0128], ["C", 0.4988, 0.8304, 0.0131], ["C", 0.5025, 0.3313, 0.0123], ["C", 0.6677, 0.6656, 0.0137], ["C", 0.835, 0.9957, 0.0131], ["C", 0.6704, 0.1665, 0.0131], ["C", 0.8347, 0.5002, 0.0136], ["C", 0.0032, 0.8306, 0.0149], ["C", 0.0, 0.3295, 0.014], ["Si", 0.1672, 0.6662, 0.0555], ["Si", 0.3333, 0.9997, 0.0552], ["Si", 0.1678, 0.1666, 0.0553], ["Si", 0.3336, 0.4999, 0.0549], ["Si", 0.4992, 0.8323, 0.0551], ["Si", 0.5002, 0.3327, 0.0547], ["Si", 0.6666, 0.6665, 0.0553], ["Si", 0.8334, 0.9991, 0.0552], ["Si", 0.6676, 0.1671, 0.0551], ["Si", 0.833, 0.4999, 0.0553], ["Si", 0.0004, 0.8325, 0.0558], ["Si", 0.9996, 0.3323, 0.0554], ["C", 0.1667, 0.5, 0.0693], ["C", 0.3333, 0.8333, 0.0693], ["C", 0.1667, 1.0, 0.0693], ["C", 0.3333, 0.3333, 0.0693], ["C", 0.5, 0.6667, 0.0693], ["C", 0.5, 0.1667, 0.0693], ["C", 0.6667, 0.5, 0.0693], ["C", 0.8333, 0.8333, 0.0693], ["C", 0.6667, 1.0, 0.0693], ["C", 0.8333, 0.3333, 0.0693], ["C", 0.0, 0.6667, 0.0693], ["C", 0.0, 0.1667, 0.0693], ["Si", 0.1667, 0.5, 0.111], ["Si", 0.3333, 0.8333, 0.111], ["Si", 0.1667, 1.0, 0.111], ["Si", 0.3333, 0.3333, 0.111], ["Si", 0.5, 0.6667, 0.111], ["Si", 0.5, 0.1667, 0.111], ["Si", 0.6667, 0.5, 0.111], ["Si", 0.8333, 0.8333, 0.111], ["Si", 0.6667, 1.0, 0.111], ["Si", 0.8333, 0.3333, 0.111], ["Si", 0.0, 0.6667, 0.111], ["Si", 0.0, 0.1667, 0.111], ["C", 0.1667, 0.6667, 0.1249], ["C", 0.3333, 0.0, 0.1249], ["C", 0.1667, 0.1667, 0.1249], ["C", 0.3333, 0.5, 0.1249], ["C", 0.5, 0.8333, 0.1249], ["C", 0.5, 0.3333, 0.1249], ["C", 0.6667, 0.6667, 0.1249], ["C", 0.8333, 0.0, 0.1249], ["C", 0.6667, 0.1667, 0.1249], ["C", 0.8333, 0.5, 0.1249], ["C", 0.0, 0.8333, 0.1249], ["C", 0.0, 0.3333, 0.1249], ["Si", 0.1667, 0.6667, 0.1666], ["Si", 0.3333, 0.0, 0.1666], ["Si", 0.1667, 0.1667, 0.1666], ["Si", 0.3333, 0.5, 0.1666], ["Si", 0.5, 0.8333, 0.1666], ["Si", 0.5, 0.3333, 0.1666], ["Si", 0.6667, 0.6667, 0.1666], ["Si", 0.8333, 0.0, 0.1666], ["Si", 0.6667, 0.1667, 0.1666], ["Si", 0.8333, 0.5, 0.1666], ["Si", 0.0, 0.8333, 0.1666], ["Si", 0.0, 0.3333, 0.1666], ["C", 1.0, 0.5, 0.1803], ["C", 0.1667, 0.8333, 0.1803], ["C", 0.0, 0.0, 0.1803], ["C", 0.1667, 0.3333, 0.1803], ["C", 0.3333, 0.6667, 0.1803], ["C", 0.3333, 0.1667, 0.1803], ["C", 0.5, 0.5, 0.1803], ["C", 0.6667, 0.8333, 0.1803], ["C", 0.5, 1.0, 0.1803], ["C", 0.6667, 0.3333, 0.1803], ["C", 0.8333, 0.6667, 0.1803], ["C", 0.8333, 0.1667, 0.1803], ["Si", 1.0, 0.5, 0.2221], ["Si", 0.1667, 0.8333, 0.2221], ["Si", 0.0, 0.0, 0.2221], ["Si", 0.1667, 0.3333, 0.2221], ["Si", 0.3333, 0.6667, 0.2221], ["Si", 0.3333, 0.1667, 0.2221], ["Si", 0.5, 0.5, 0.2221], ["Si", 0.6667, 0.8333, 0.2221], ["Si", 0.5, 1.0, 0.2221], ["Si", 0.6667, 0.3333, 0.2221], ["Si", 0.8333, 0.6667, 0.2221], ["Si", 0.8333, 0.1667, 0.2221], ["C", 0.1667, 0.6667, 0.236], ["C", 0.3333, 0.0, 0.236], ["C", 0.1667, 0.1667, 0.236], ["C", 0.3333, 0.5, 0.236], ["C", 0.5, 0.8333, 0.236], ["C", 0.5, 0.3333, 0.236], ["C", 0.6667, 0.6667, 0.236], ["C", 0.8333, 0.0, 0.236], ["C", 0.6667, 0.1667, 0.236], ["C", 0.8333, 0.5, 0.236], ["C", 0.0, 0.8333, 0.236], ["C", 0.0, 0.3333, 0.236], ["H", 0.1667, 0.6667, 0.2596], ["H", 0.3333, 0.0, 0.2596], ["H", 0.1667, 0.1667, 0.2596], ["H", 0.3333, 0.5, 0.2596], ["H", 0.5, 0.8333, 0.2596], ["H", 0.5, 0.3333, 0.2596], ["H", 0.6667, 0.6667, 0.2596], ["H", 0.8333, 0.0, 0.2596], ["H", 0.6667, 0.1667, 0.2596], ["H", 0.8333, 0.5, 0.2596], ["H", 0.0, 0.8333, 0.2596], ["H", 0.0, 0.3333, 0.2596], ["Y", 0.7447, 0.6345, 0.744], ["O", 0.4375, 0.8415, 0.7105], ["O", 0.652, 0.3385, 0.6391], ["O", 0.1625, 0.8377, 0.6405], ["Y", 0.4949, 0.8448, 0.9314], ["O", 0.3018, 0.8846, 0.8037], ["O", 0.3216, 0.6828, 0.6419], ["Y", 0.206, 0.4674, 0.8642], ["O", 0.7024, 0.1961, 0.903], ["O", 0.9966, 0.4941, 0.641], ["O", 0.7318, 0.1617, 0.8169], ["O", 0.8911, 0.521, 0.9138], ["Y", 0.0391, 0.0367, 0.8601], ["O", 0.2692, 0.0813, 0.7559], ["Ho", 0.1227, 0.6503, 0.9316], ["O", 0.2124, 0.4288, 0.8117], ["Ho", 0.9059, 0.6288, 0.8721], ["O", 0.907, 0.9423, 0.7005], ["O", 0.9963, 0.2273, 0.8558], ["O", 0.005, 0.4487, 0.6996], ["Ho", 0.5197, 0.1688, 0.9317], ["O", 0.8379, 0.68, 0.9642], ["O", 0.7285, 0.4285, 0.8497], ["Y", 0.2797, 0.876, 0.8645], ["O", 0.5337, 0.0287, 0.7584], ["O", 0.454, 0.7071, 0.7909], ["Y", 0.8948, 0.329, 0.9302], ["O", 0.162, 0.3235, 0.964], ["O", 0.8338, 0.1894, 0.6411], ["Ho", 0.5301, 0.9374, 0.8038], ["O", 0.5113, 0.0065, 0.964], ["Ho", 0.2709, 0.0764, 0.8049], ["O", 0.4438, 0.4964, 0.8516], ["Y", 0.6655, 0.9789, 0.7276], ["O", 0.633, 0.7508, 0.7258], ["O", 0.7819, 0.1735, 0.7029], ["Y", 0.7954, 0.3471, 0.6714], ["O", 0.7312, 0.3967, 0.7535], ["Ho", 0.5, 0.3318, 0.8621], ["O", 0.4745, 0.4662, 0.7535], ["Y", 0.049, 0.053, 0.7395], ["O", 0.5073, 0.9181, 0.8519], ["Y", 0.9498, 0.1222, 0.6726], ["O", 0.1204, 0.446, 0.91], ["Ho", 0.4642, 0.5049, 0.8014], ["O", 0.4075, 0.6479, 0.9009], ["O", 0.4929, 0.2768, 0.7002], ["Y", 0.4041, 0.6233, 0.7355], ["O", 0.3262, 0.658, 0.9612], ["O", 0.1651, 0.635, 0.85], ["Ho", 0.4927, 0.2689, 0.7459], ["O", 0.6568, 0.8307, 0.963], ["O", 0.1908, 0.8811, 0.7006], ["Y", 0.2935, 0.8798, 0.742], ["O", 0.6888, 0.9214, 0.9018], ["O", 0.3751, 0.9548, 0.9108], ["O", 0.4898, 0.3416, 0.9091], ["O", 0.6815, 0.338, 0.9619], ["Ho", 0.6986, 0.5306, 0.933], ["Ho", 0.7321, 0.089, 0.8646], ["Ho", 0.7341, 0.3734, 0.8045], ["O", 0.9187, 0.1547, 0.7579], ["O", 0.7061, 0.6056, 0.7977], ["O", 0.8247, 0.6795, 0.641], ["O", 0.1005, 0.7941, 0.8991], ["O", 0.4806, 0.2853, 0.8049], ["O", 0.4978, 0.0223, 0.64], ["Ho", 0.9814, 0.2358, 0.8064], ["O", 0.5101, 0.5052, 0.9629], ["Ho", 0.9904, 0.8158, 0.6747], ["Ho", 0.1932, 0.6177, 0.7997], ["O", 0.2902, 0.1016, 0.8549], ["O", 0.1607, 0.3224, 0.6418], ["Ho", 0.8747, 0.8279, 0.8072], ["O", 0.3367, 0.151, 0.9618], ["Y", 0.324, 0.461, 0.9351], ["O", 0.9313, 0.8355, 0.7608], ["O", 0.0124, 0.8221, 0.8408], ["Ho", 0.3481, 0.8731, 0.6687], ["Ho", 0.1742, 0.4973, 0.6692], ["O", 0.0321, 0.0387, 0.9066], ["O", 0.0649, 0.0756, 0.807], ["Y", 0.3483, 0.3158, 0.6765], ["Y", 0.6024, 0.7323, 0.8711], ["O", 0.0192, 0.9895, 0.9656], ["O", 0.7852, 0.913, 0.8417], ["O", 0.0107, 0.0004, 0.6417], ["O", 0.2156, 0.6488, 0.752], ["O", 0.7992, 0.6282, 0.6982], ["O", 0.3798, 0.5274, 0.6916], ["O", 0.1446, 0.2228, 0.701], ["Y", 0.852, 0.9783, 0.9377], ["Y", 0.636, 0.665, 0.6732], ["O", 0.9638, 0.4309, 0.7907], ["O", 0.1635, 0.8198, 0.964], ["O", 0.0013, 0.4936, 0.9652], ["O", 0.8408, 0.1536, 0.9628], ["Y", 0.9138, 0.3547, 0.7414], ["Ho", 0.1667, 0.9783, 0.9329], ["O", 0.7364, 0.6587, 0.8917], ["O", 0.4916, 0.4881, 0.6412], ["O", 0.6637, 0.8328, 0.6428]]}, "definitions": "The barrier for holes is the channel's valence edge less the insulator's, and that for electrons is the insulator's conduction edge less the channel's. By our own rule, the glass's valence edge passes over one filled level for every 20 anions, which in oxides usually puts it 0.2 to 0.7 eV under the highest, and with nitrogen can put it further. Its conduction edge passes over up to as many empty levels that are spread over fewer than ten atoms.", "notes_on_the_results": {"caveats": ["Half or more of this design's stacks partly crystallised, so its mean barriers aren't those of a wholly amorphous insulator."]}, "run_times": ["r²SCAN and HSE06 on the channel's crystal in our DFT code (8 atoms): 8 s on 16 vCPUs (Intel Xeon).", "melt, quench and vibrations of the glass with PET-MAD, 6 runs (100 atoms): 1,617 to 1,989 s each on 4 vCPUs (Intel Xeon).", "r²SCAN relaxation of the glass in our DFT code, 6 runs (100 atoms): 175 to 1,210 s each on 16 vCPUs (Intel Xeon).", "levels of the glass in our DFT code, once with HSE06 and twice with dielectric-dependent PBE0, 6 runs (100 atoms): 200 to 549 s each on 16 vCPUs (AMD EPYC, Intel Xeon).", "melt and quench of the insulator on the channel with PET-MAD, 10 runs (270 atoms): 1,146 to 2,612 s each on 16 vCPUs (AMD EPYC).", "r²SCAN relaxation of the stack in our DFT code, 10 runs (366 atoms): 250 to 717 s each on 16 vCPUs (Intel Xeon)."]}